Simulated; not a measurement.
{"formula": "C9H6O2", "space_group": "P-1", "property": "relaxed structure and formation energy", "method": {"name": "r²SCAN+rVV10", "program": "dft", "known_error": "On molecular and organic crystals with hydrogen in our tests, none with a Hubbard U, it put 14 formation energies 0.1 eV per atom below their measured enthalpies, and made volumes 5% too small, on average. Its competing phases and elements may have used any of our builds. Put on one zero, their energies agreed within 0.13 meV per atom in nine of ten, but about one magnetic run in fifty ended in another state."}, "notes": ["The hull is built from a list of measured and predicted phases of these elements, in the same method. Most of those were relaxed by a learned potential and then loosely by DFT, which in a few left the potential's cell as it was.", "The formation energy leaves out zero-point energy, which matters with so much hydrogen.", "The cohesive energy is relative to free atoms, and not to free molecules.", "An organic compound can lie far above the hull and still keep, since its bonds change only over high barriers.", "The groups are judged by their atoms' distances, and leave out bonds to metals.", "A label such as C1 counts that element's sites, in the structure's order.", "The formation energy is relative to graphite, H₂ molecules and O₂ molecules.", "Our list of phases has no other structure of this formula, so none was compared.", "In a crystal of molecules, the gap in r²SCAN+rVV10 was typically 35 to 45% narrower than by G₀W₀ in our tests."], "structure": {"cell": {"a": 3.694, "b": 8.058, "c": 11.713, "alpha": 102.3, "beta": 95.64, "gamma": 100.88}, "sites": [["C", "2i", 0.1245, 0.5078, 0.281], ["C", "2i", 0.1422, 0.4534, 0.1615], ["C", "2i", 0.1918, 0.4027, 0.3567], ["C", "2i", 0.2304, 0.2924, 0.1162], ["C", "2i", 0.2634, 0.2393, 0.9948], ["C", "2i", 0.299, 0.1958, 0.8921], ["C", "2i", 0.2765, 0.2414, 0.3124], ["C", "2i", 0.2961, 0.1863, 0.1925], ["C", "2i", 0.3589, 0.1302, 0.392], ["H", "2i", 0.0571, 0.6326, 0.315], ["H", "2i", 0.0902, 0.5361, 0.1027], ["H", "2i", 0.1846, 0.4448, 0.4503], ["H", "2i", 0.3366, 0.1538, 0.8021], ["H", "2i", 0.3648, 0.0623, 0.1583], ["H", "2i", 0.3987, 0.1116, 0.5531], ["O", "2i", 0.3128, 0.188, 0.5023], ["O", "2i", 0.4672, 0.9941, 0.3581]], "relaxed_in": "r²SCAN+rVV10", "before_relaxation": {"source": "a measured one from the Crystallography Open Database", "space_group": "P-1", "cell": {"a": 3.863, "b": 8.3, "c": 11.749, "alpha": 101.44, "beta": 93.8, "gamma": 99.83}, "sites": [["C", "2i", 0.1251, 0.4958, 0.2827], ["C", "2i", 0.1418, 0.4453, 0.1647], ["C", "2i", 0.1965, 0.3945, 0.3577], ["C", "2i", 0.2316, 0.2915, 0.1194], ["C", "2i", 0.257, 0.2397, 0.9966], ["C", "2i", 0.2828, 0.1985, 0.8963], ["C", "2i", 0.2847, 0.2404, 0.3136], ["C", "2i", 0.3024, 0.189, 0.195], ["C", "2i", 0.3696, 0.1327, 0.3932], ["H", "2i", 0.058, 0.601, 0.3124], ["H", "2i", 0.088, 0.519, 0.1115], ["H", "2i", 0.188, 0.429, 0.4398], ["H", "2i", 0.302, 0.164, 0.8144], ["H", "2i", 0.362, 0.086, 0.1622], ["H", "2i", 0.421, 0.11, 0.554], ["O", "2i", 0.342, 0.1871, 0.5023], ["O", "2i", 0.4634, 0.9976, 0.3568]]}}, "values": {"formation_energy_eV_per_atom": -0.118, "energy_above_hull_meV_per_atom": 296, "cohesive_energy_eV_per_atom": 5.36, "band_gap_eV": 2.85, "gap_is_direct": false, "least_direct_gap_eV": 2.91, "density_g_per_cm3": 1.47, "volume_Å3_per_atom": 9.73, "magnetic_order": "none", "covalent_groups_of_non_metals_per_formula_unit": {"C9H6O2": 1}, "dimensions_of_bonding": 0, "is_polar": false, "nearest_neighbours_Å": {"H–O": 1.01, "C–H": 1.07, "C–C": 1.21, "C–O": 1.24}, "neighbours": {"C1, C2, C3 and C8": "1 H at 1.08 Å and 2 C at 1.39 to 1.40 Å (C–C–C 120°)", "C4 and C7": "3 C at 1.39 to 1.47 Å", "C5": "2 C at 1.21 and 1.42 Å (179° apart)", "C6": "1 H at 1.07 Å and 1 C at 1.21 Å", "C9": "2 O at 1.24 and 1.32 Å (123° apart) and 1 C at 1.47 Å", "H1, H2, H3, H4 and H5": "1 C at 1.07 to 1.08 Å", "H6": "1 O at 1.01 Å, facing 1 O at 1.58 Å (O–H···O 175°)", "O1": "1 H at 1.01 Å and 1 C at 1.32 Å", "O2": "1 C at 1.24 Å"}, "lowest_mixture_of_other_formulas": [{"formula": "C", "share_of_atoms": 0.5}, {"formula": "H2O", "space_group": "R-3", "share_of_atoms": 0.353, "formation_energy_eV_per_atom": -1.067, "structure_is_from": "the Materials Project"}, {"formula": "CH4", "space_group": "I-43m", "share_of_atoms": 0.147, "formation_energy_eV_per_atom": -0.258, "structure_is_from": "the Materials Project"}], "energy_above_that_mixture_meV_per_atom": 296}, "measured": ["Measured at an unlisted temperature: a = 3.863 Å, b = 8.300 Å, c = 11.749 Å, α = 101.44°, β = 93.80° and γ = 99.83° (Venturini et al., Acta Crystallographica E, 2015; COD 2241123). The relaxed volume is 8.5% smaller. In the measured cell, the relaxed fractional coordinates put every atom but H within 0.12 Å of its measured place, and every H within 0.26 Å. A measured place of H is often rough, above all where it was found with X-rays, which hardly see H and put it too near the atom that it is bonded to. One C atom's nearest C in the measured crystal lies at 1.18 Å, and in the relaxed one those two lie 1.21 Å apart. Either the calculation or the measurement may be at fault, since published coordinates are often much less sure than the cell.", "Measured: volume 10.64 Å³/atom (293 K, diffraction)."], "notes_on_the_results": {"notes": ["DFT reaches this structure both by itself and after a learned potential has taken the relaxation's first steps. No distortion of lower symmetry was looked for, except any that an order of spins or orbitals brings, so the crystal may be unstable against one.", "Its volume ends 9% smaller than in the measured structure from which it began. The calculation leaves out thermal and zero-point expansion.", "The strongest bonds, judged by their lengths, form separate C₉H₆O₂ groups, and the shortest contact between those is H–O at 1.58 Å. Between atoms other than H it is O–O at 2.59 Å.", "No moments survive from a start with parallel spins.", "The band gap is indirect, from the zone-boundary point k = (0, 0, 0.5) to the zone-boundary point k = (0, 0.5, 0). The least direct gap lies at a point near k = (0.01, −0.15, 0.14). Here k is in the reciprocal axes of the conventional cell."]}, "run_times": {"relaxation_and_ground_state": ["The learned potential PET-MAD, first guess at the structure, which DFT may not use (34 atoms): 21 s on 4 vCPUs (AMD EPYC).", "r²SCAN+rVV10 single point, 2 runs (34 atoms, spin-polarised): 8 s (30 k-points) and 9 s (32 k-points) on 16 vCPUs (AMD EPYC).", "r²SCAN+rVV10 relaxation, 5 runs (34 atoms): from 7 s (24 k-points, 2 steps) to 22 s (30 k-points, 14 steps) on 16 vCPUs (AMD EPYC), summing to 75 s.", "r²SCAN+rVV10 single point with band energies, 2 runs (34 atoms, 32 k-points): 7 s (bands at 59 k-points) and 12 s (bands at 140 k-points) on 16 vCPUs (AMD EPYC).", "Together these used 31 vCPU-minutes."]}}